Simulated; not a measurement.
{"formula": "SrPb2As2", "space_group": "R-3m", "property": "band gap", "method": {"name": "HSE06, without phonons or spin–orbit coupling, but for the values that name the coupling", "program": "dft", "known_error": "In our tests on 27 semiconductors to which it gave under 1 eV, HSE06 missed the measured gap by 0.2 eV on average."}, "notes": ["The change that spin–orbit coupling makes to the gap is from HSE06 made self-consistent with it.", "In our tests on 16 gaps under 4 eV, HSE06 with the coupling was 0.2 eV narrower than measured on average, and it can be 1 eV narrower in an ionic crystal.", "The remaining notes are on the crystal's structure and ground state.", "The ground state's two gaps alone don't show whether spin–orbit coupling has inverted the bands."], "caution": "Some of these results are doubtful; see the notes after them.", "structure": {"cell": {"a": 4.295, "c": 28.141}, "sites": [["Sr", "3a", 0, 0, 0], ["Pb", "6c", 0, 0, 0.2143], ["As", "6c", 0, 0, 0.4016]], "relaxed_in": "r²SCAN+rVV10", "starting_structure": "a calculated one from the Alexandria database"}, "values": {"band_gap_eV": 0.07, "gap_type": "direct", "valence_top_at": "Γ", "conduction_bottom_at": "Γ", "least_direct_gap_eV": 0.07, "band_gap_with_spin_orbit_eV": 0.14, "gap_type_with_spin_orbit": "indirect, but nearly direct", "least_direct_gap_with_spin_orbit_eV": 0.17}, "ground_state": {"method": "r²SCAN+rVV10", "program": "dft", "energy_above_hull_meV_per_atom": 0, "band_gap_eV": 0.0, "band_gap_with_spin_orbit_eV": 0.15, "magnetic_order": "none"}, "notes_on_the_results": {"notes": ["In so narrow a gap the coupling may have inverted the bands, which this calculation doesn't check.", "The remaining notes are on the crystal's structure and ground state.", "The ground state's bands, in r²SCAN+rVV10, touch or overlap only slightly, and that functional can close a real gap."]}, "run_times": {"this_property": ["HSE06 single point with band energies, 3 runs (5 atoms, 100 k-points, bands at 3 k-points): 19 to 25 s each on 16 vCPUs, summing to 67 s.", "HSE06+SOC single point with band energies, 5 runs (5 atoms, 100 k-points): from 3.4 min (bands at 2 k-points) to 5.8 min (bands at 19 k-points) on 16 vCPUs (Intel Xeon), summing to 24 min.", "Together these used 6.8 vCPU-hours."]}}